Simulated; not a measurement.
{"formula": "KLi2(OH)3", "space_group": "P2_1/m", "property": "band gap", "method": {"name": "HSE06, without phonons or spin–orbit coupling, but for the values that name the coupling", "program": "dft"}, "caution": "The crystal's structure or ground state is in some doubt; see the notes after the results.", "structure": {"cell": {"a": 5.663, "b": 5.034, "c": 5.946, "beta": 102.48}, "sites": [["K", "2e", 0.1579, 0.25, 0.2734], ["Li", "4f", 0.3487, 0.0043, 0.8156], ["O", "2e", 0.0881, 0.25, 0.7967], ["O", "2e", 0.6182, 0.25, 0.9207], ["O", "2e", 0.6763, 0.25, 0.4203], ["H", "2e", 0.6135, 0.25, 0.5586], ["H", "2e", 0.7806, 0.25, 0.8906], ["H", "2e", 0.9687, 0.25, 0.6518]], "relaxed_in": "r²SCAN+rVV10", "starting_structure": "a calculated one from the Materials Project"}, "values": {"band_gap_eV": 6.62, "gap_type": "direct", "valence_top_at": "Γ", "conduction_bottom_at": "Γ", "least_direct_gap_eV": 6.62, "band_gap_with_spin_orbit_eV": 6.62}, "ground_state": {"method": "r²SCAN+rVV10", "program": "dft", "energy_above_hull_meV_per_atom": 0, "band_gap_eV": 5.49, "magnetic_order": "none"}, "notes_on_the_results": {"notes": ["Spin–orbit coupling doesn't change the gap in r²SCAN on this structure, and so is taken not to change HSE06's.", "The remaining notes are on the crystal's structure and ground state.", "Learned potentials relaxed some other structures of this formula and put them higher, and DFT didn't calculate them, so one may still be lower."], "on_the_method": {"known_error": "In our tests on 19 crystals other than halides to which it gave over 6 eV, HSE06 missed the measured gap, mostly an edge of absorption, by 0.65 eV on average, and was usually too narrow."}}, "run_times": {"this_property": ["HSE06 single point with band energies (18 atoms, 36 k-points, bands at 6 k-points): 11 s on 16 vCPUs (AMD EPYC).", "r²SCAN single point (18 atoms, 60 k-points): 6 s on 4 vCPUs (AMD EPYC).", "r²SCAN single point (18 atoms, 240 k-points): 7 s on 16 vCPUs (AMD EPYC).", "r²SCAN single point with band energies (18 atoms, 60 k-points, bands at 126 k-points): 5 s on 16 vCPUs (AMD EPYC).", "r²SCAN single point with band energies (18 atoms, 60 k-points, bands at 5 k-points): 4 s on 4 vCPUs (AMD EPYC).", "r²SCAN+SOC single point with band energies (18 atoms, 60 k-points, with a search for the band edges over many further k-points): 9 s on 16 vCPUs (AMD EPYC).", "Together these used 9.2 vCPU-minutes.", "Of these, the runs added for a study of the band edges with spin–orbit coupling (methods run: r²SCAN, r²SCAN+SOC) used 6.3 vCPU-minutes.", "A calculation may also rest on runs that weren't added for it."]}}